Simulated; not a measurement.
{"fragment": "SiI3", "formula": "SiI3", "face": "CoSi₂(110)", "about": "Part of a network of reactions for the thermal atomic layer deposition of CoSi2 on itself. The slab was cut from the crystal at rev-vdW-DF2's lattice (a = 5.349 Å), and is 7.6 Å thick, with its lowest 60% of atoms held and Co and Si outermost. In rev-vdW-DF2 its surface energy is 16% above that of the lowest face that was tried, (111), at chemical potentials midway between those of the film's equilibria with its two neighbouring solids. In rev-vdW-DF2's tests of this slab with Cl, CO and an adatom, a finer k-mesh than the energies' moved an energy of adsorption by up to 0.03 eV (1.8%), a wider cell (where the site was the same) by 0.02 eV (1.3%), and more held layers by 0.03 eV (1.8%), where the percentages are of those energies' mean size.", "method": "Plane-wave PAW DFT. rev-vdW-DF2 made the structures and vibrations, from starts that learned potentials proposed, and r²SCAN+rVV10, optB88-vdW and RPBE are single points on those structures. optB88-vdW is close kin to rev-vdW-DF2, so their agreement shows little, and RPBE has no dispersion, so it binds large fragments too weakly. A star marks what is adsorbed. Each fragment is alone in its cell on a clean face, where a film that grows is crowded and rough. Energies are electronic, with no zero-point energy unless they say so. The slab is Co30Si60, with its lowest 54 atoms held, in a cell of 1.21 nm² by 25 Å, with a dipole correction. Its k-mesh is 2×2 shifted for structures and 3×3 shifted for energies, which are extrapolated from a Gaussian smearing of 0.2 eV. Each energy had a search for lower electronic states. rev-vdW-DF2's also tested for a magnet, and the other methods have spin only where it found one. Free molecules and solids were relaxed in rev-vdW-DF2 too, in cells and meshes of their own, and each method has one cutoff for them and the slab. Atoms count as bonded within 1.22 times the sum of their covalent radii plus 0.1 Å, and hollows of different stacking aren't told apart. Wavenumbers are with the slab held still, so by the reduced mass the stretch of a bond to one of its atoms is too low, by up to about half where that atom is much the lighter.", "search": "The learned potential PET-MAD relaxed 112 starts, which were made by docking it at random sites. It then tried 64 changes to the lowest. Another learned potential relaxed 144 more starts. DFT relaxed 5 of the proposed structures.", "known_errors": ["Against 9 binding energies of H, O and small molecules on Ru, Rh and Ir, derived from measurements, the mean absolute error was 0.33 eV (29% of the mean size) in rev-vdW-DF2, 0.49 (43%) in r²SCAN+rVV10, 0.33 (29%) in optB88-vdW and 0.29 (25%) in RPBE. In rev-vdW-DF2, all of them were too strong. RPBE's error is mostly that of NH₃ and two alkanes, which it binds too weakly or not at all. In rev-vdW-DF2, 7 differences between them of over 0.2 eV (0.61 on average) were 25% off, and 100% had the right sign. So rev-vdW-DF2 missed our pass mark (0.2 eV and 25%, with differences under 50% off and 85% right in sign). Trends between faces are barely tested. No measured case had a halogen, a precursor or a large ligand, or was on Mo or a compound.", "A random 75 early fragments were searched again, about three times as hard and from another seed. In rev-vdW-DF2 that found a state over 0.1 eV lower (3% of a mean formation energy) in 6 of them, by at most 0.8 eV. The larger ones among them had had about 50 to 65 starts on PET-MAD, where later ones have 112."], "first_starts_that_became_something_else_on_PET-MAD": {"SiI2* + I*": 23, "SiI* + 2 I*": 9}, "formation_energy_eV": {"reaction": "3 HI(g) + SiH4(g) → SiI3* + 3.5 H2(g)", "rev-vdW-DF2": -3.92, "r²SCAN+rVV10": -4.12, "optB88-vdW": -3.94, "RPBE": -2.49, "range": "1.63 eV, 45% of their mean size (0.20 eV without RPBE)", "signs": "agree"}, "in_rev-vdW-DF2": {"bonded": "I to 1 Co; Si to 1 Co and 1 Si; I to 1 Si", "bonds_to_the_slab_Å": {"I1–Co(s)": [2.63], "Si2–Co(s)": [2.2], "Si2–Si(s)": [2.81], "I4–Si(s)": [2.99]}, "own_bonds_Å": {"I1–Si2": 2.72, "Si2–I3": 2.49, "Si2–I4": 2.7}, "bader_charge_e": -0.1, "bader_charges_e": {"I1": -0.26, "Si2": 0.89, "I3": -0.41, "I4": -0.32}, "work_function_eV": {"clean": 5.09, "with_it": 5.01}, "d_band_centre_of_the_bonded_atoms_when_clean_eV": -1.17, "largest_move_of_a_slab_atom_Å": 0.22, "wavenumbers_cm-1": "16 21 29 48 57 72 77 96 102 195 246 387", "poses_and_their_eV_above_it_on_the_structures_mesh": [["I to 1 Co; Si to 1 Co and 1 Si; I to 1 Si", 0.0], ["Si to 1 Co and 1 Si; I to 1 Co; I to 1 Si", 0.0], ["I to 1 Co and 1 Si; Si to 1 Co and 1 Si", 0.04]], "structure_Å": "I1 0.00 0.00 2.68; Si2 1.46 -2.24 2.16; I3 1.27 -3.59 4.24; I4 3.80 -0.95 2.57; Co(s) -0.07 0.58 0.11; Co(s) 1.20 -2.92 0.08; Si(s) 1.72 -0.74 -0.21; Si(s) 4.52 0.22 -0.09"}, "doubts": ["Some of these results are doubtful; see the notes after them."], "notes_on_the_results": {"doubts": ["In DFT 2 of its 5 starts didn't stay whole, and the lowest of those became SiI2* + I*, so this minimum may be a high and short-lived one, whose energy is no guide to how strongly the face binds it."]}, "run_times": ["a search for a fragment's poses with the learned potential PET-MAD (94 atoms): 699 s on 16 vCPUs (AMD EPYC).", "relaxations with a learned potential, and not DFT (94 atoms): 12 s on one shared H100.", "rev-vdW-DF2 relaxation of a slab, 6 runs (90 to 94 atoms): 25 to 366 s each on 16 vCPUs (AMD EPYC, Intel Xeon).", "rev-vdW-DF2 single point on a slab, with a search for lower electronic states, 4 runs (90 to 94 atoms): 59 to 470 s each on 16 vCPUs (AMD EPYC, Intel Xeon).", "r²SCAN+rVV10 single point on a slab, with a search for lower electronic states, 2 runs (90 to 94 atoms): 132 to 318 s each on 16 vCPUs (AMD EPYC, Intel Xeon).", "optB88-vdW single point on a slab, with a search for lower electronic states, 2 runs (90 to 94 atoms): 53 to 154 s each on 16 vCPUs (AMD EPYC, Intel Xeon).", "RPBE single point on a slab, with a search for lower electronic states, 2 runs (90 to 94 atoms): 38 to 75 s each on 16 vCPUs (AMD EPYC, Intel Xeon).", "rev-vdW-DF2 force constants of an adsorbate by finite differences in the DFT code (94 atoms): 1,191 s on 16 vCPUs (AMD EPYC)."]}